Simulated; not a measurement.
{"formula": "Ta5Nb4V", "space_group": "P4/mmm", "property": "orbital make-up of the electronic states", "method": {"name": "r²SCAN, with Löwdin's projections of the states", "program": "our DFT code", "known_error": "In our tests on 61 crystals, our DFT code and VASP agreed within 0.05 eV on a centre and 1 point on a share nine times in ten, but another choice of orbitals often changes a share by 10 to 60% of itself, and typically moves a centre by 0.1 eV, or by 0.3 for an early metal's d and 0.7 for a metal's p."}, "notes": ["Our DFT code projects the states on free atoms' orbitals, made orthogonal by Löwdin's method, and our own script averages over energy, so counts and shares are approximate.", "A shell's centre is the mean energy of the middle 80% of its filled states, over all its element's atoms, and its marks are the means around their 10% and 90% points. Its count includes its share of the bonds, so a formally empty shell has one too.", "Energies are from the Fermi level, and states are counted down to −17 eV. A shell may have gaps between its marks, so its centre is a mean and needn't be a level. Weight in a distant band can pull a mark far out, and the centre too.", "Densities of states are of both spins, and are converged to about 5%, except beside narrow peaks and in dips. Those at the Fermi level are averaged over about 0.1 eV, so beside a steep edge they take in its tail.", "The rest of the states lies in shells that aren't named, such as most elements' outer s, or in no orbital, as between the atoms. Most metals' empty p shells aren't projected on, so their neighbours' counts and shares take in part of that weight.", "These states are calculated without spin–orbit coupling, which would split Ta 5d.", "The remaining notes are on the crystal's structure and ground state.", "r²SCAN can give a metal moments that are too large, or that the real one lacks, and can choose the wrong order."], "values": {"filled_shells": {"Ta 5d": {"electrons_per_atom": 4.0, "centre_eV": -1.73, "lower_mark_eV": -3.5, "upper_mark_eV": -0.3}, "Nb 4d": {"electrons_per_atom": 4.3, "centre_eV": -1.72, "lower_mark_eV": -3.6, "upper_mark_eV": -0.3}, "V 3d": {"electrons_per_atom": 3.8, "centre_eV": -1.62, "lower_mark_eV": -3.3, "upper_mark_eV": -0.4}}, "states_at_the_fermi_level_per_eV_per_atom": 1.22, "mean_states_per_eV_per_atom_in_ranges_from_the_fermi_level": {"−1.5 to 0 eV": 1.46, "−0.3 to 0 eV": 1.44, "0 to 0.3 eV": 1.12, "0 to 1.5 eV": 0.65}, "shares_at_the_fermi_level_percent": {"Ta 5d": 41, "Nb 4d": 36, "V 3d": 8, "the rest": 15}, "states_at_the_fermi_level_per_eV_per_atom_of_its_element": {"Ta 5d": 0.99, "Nb 4d": 1.11, "V 3d": 0.99}}, "structure": {"cell": {"a": 3.292, "c": 16.325}, "sites": [["Ta", "1a", 0, 0, 0], ["Ta", "2g", 0, 0, 0.2039], ["Ta", "2g", 0, 0, 0.4058], ["Nb", "2h", 0.5, 0.5, 0.1017], ["Nb", "2h", 0.5, 0.5, 0.3047], ["V", "1d", 0.5, 0.5, 0.5]], "relaxed_in": "r²SCAN", "starting_structure": "a calculated one from the Alexandria database"}, "ground_state": {"method": "r²SCAN", "program": "our DFT code", "energy_above_hull_meV_per_atom": 32, "magnetic_order": "antiferromagnetic"}, "notes_on_the_results": {"notes": ["Within 1.5 eV of the Fermi level the density of states, per eV and atom and averaged over about 0.1 eV, is highest (1.90) at −1.45 eV. It stays above half of that from −1.83 to +0.33 eV, which reaches beyond those 1.5 eV. Within 1.5 eV of the Fermi level it is lowest (0.36) at +1.15 eV."]}, "run_times": {"this_property": ["Our DFT code, r²SCAN single point with density of states (20 atoms, 8×8×8 k-mesh, 14×14×14 k-mesh for the density of states, spin-polarised): 2.2 min on 16 vCPUs (AMD EPYC)."]}}